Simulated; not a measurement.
{"formula": "La12MgFe6", "space_group": "Im-3", "property": "orbital make-up of the electronic states", "method": {"name": "r²SCAN, with Löwdin's projections of the states", "program": "our DFT code", "known_error": "In our tests on 61 crystals, our DFT code and VASP agreed within 0.05 eV on a centre and 1 point on a share nine times in ten, but another choice of orbitals often changes a share by 10 to 60% of itself, and typically moves a centre by 0.1 eV, or by 0.3 for an early metal's d and 0.7 for a metal's p."}, "notes": ["Our DFT code projects the states on free atoms' orbitals, made orthogonal by Löwdin's method, and our own script averages over energy, so counts and shares are approximate.", "A shell's centre is the mean energy of the middle 80% of its filled states, over all its element's atoms, and its marks are the means around their 10% and 90% points. Its count includes its share of the bonds, so a formally empty shell has one too.", "Energies are from the Fermi level, and states are counted down to −12 eV, or −17 for La 5d. A shell may have gaps between its marks, so its centre is a mean and needn't be a level. Weight in a distant band can pull a mark far out, and the centre too.", "Densities of states are of both spins, and are converged to about 5%, except beside narrow peaks and in dips. Those at the Fermi level are averaged over about 0.1 eV, so beside a steep edge they take in its tail.", "The rest of the states lies in shells that aren't named, such as most elements' outer s, or in no orbital, as between the atoms. Most metals' empty p shells aren't projected on, so their neighbours' counts and shares take in part of that weight.", "The d shell of La is wide enough to take in part of the neighbours' states, so its weight in the filled states and at the Fermi level can be too high.", "The f shell of La is empty in the free atom, so its count is mixed in from other states, and its weight in the filled states and at the Fermi level depends much on the projection.", "The remaining notes are on the crystal's structure and ground state.", "r²SCAN puts the magnetic metals Cr, Fe and Co too low in energy beside many of their compounds, so one that has been made can seem unstable, most of all where that element is among its competing phases.", "r²SCAN can give a metal moments that are too large, or that the real one lacks, and can choose the wrong order."], "caution": "The crystal's structure or ground state is in some doubt; see the notes after the results.", "values": {"filled_shells": {"La 5d": {"electrons_per_atom": 2.4, "centre_eV": -1.33, "lower_mark_eV": -2.9, "upper_mark_eV": -0.3}, "La 4f": {"electrons_per_atom": 0.1, "centre_eV": -1.04, "lower_mark_eV": -2.6, "upper_mark_eV": -0.2}, "Fe 3d": {"electrons_per_atom": 6.8, "centre_eV": -2.19, "lower_mark_eV": -3.5, "upper_mark_eV": -0.7}}, "states_at_the_fermi_level_per_eV_per_atom": 0.95, "mean_states_per_eV_per_atom_in_ranges_from_the_fermi_level": {"−1.5 to 0 eV": 1.2, "−0.3 to 0 eV": 0.97, "0 to 0.3 eV": 0.99, "0 to 1.5 eV": 1.5}, "shares_at_the_fermi_level_percent": {"La 5d": 58, "Fe 3d": 20, "La 4f": 6, "the rest": 16}, "states_at_the_fermi_level_per_eV_per_atom_of_its_element": {"La 5d": 0.87, "La 4f": 0.094, "Fe 3d": 0.61}}, "structure": {"cell": {"a": 10.346}, "sites": [["La", "24g", 0, 0.1975, 0.3022], ["Mg", "2a", 0, 0, 0], ["Fe", "12e", 0.1078, 0, 0.5]], "relaxed_in": "r²SCAN", "starting_structure": "a guess, made by putting other elements into a known structure and scaling its cell"}, "ground_state": {"method": "r²SCAN", "program": "our DFT code", "energy_above_hull_meV_per_atom": 155, "magnetic_order": "antiferromagnetic", "kind_of_order_is_decided_in_this_method": false}, "notes_on_the_results": {"notes": ["Within 1.5 eV of the Fermi level the density of states, per eV and atom and averaged over about 0.1 eV, is highest (2.11) at +1.35 eV. Within 1.5 eV of the Fermi level it is lowest (0.95) at −0.05 eV.", "The remaining notes are on the crystal's structure and ground state.", "The magnetic order is undecided, since the lowest states are too close to rank with confidence.", "A non-collinear magnetic order, of which none was calculated, is likely to be lower.", "In its magnetic order, a distortion strains the crystal by up to 1.3% and shifts atoms by up to 0.04 Å, which is averaged out in the structure that is given."]}, "run_times": {"this_property": ["Our DFT code, r²SCAN single point with density of states (38 atoms, 4×4×4 k-mesh, 7×7×7 k-mesh for the density of states, spin-polarised): 21 min on 16 vCPUs (Intel Xeon)."]}}